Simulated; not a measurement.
{"formula": "Ag4SbSe4", "space_group": "C2/m", "property": "Mössbauer parameters", "of": {"nucleus": "121Sb"}, "method": {"name": "r²SCAN+rVV10", "program": "dft", "known_error": "In our tests its isomer shifts missed 16 measured ones by 0.5 mm/s on average, and its quadrupole couplings missed 83 measured ones of various elements, three of them Sb's, by 10% in the median."}, "notes": ["The parameters are for atoms at rest. Velocities are for the γ ray of 37.13 keV. The coupling is eQVzz, for the ground level's tabulated quadrupole moment Q of −543 mb (Stone, IAEA, INDC(NDS)-0833, 2021).", "The isomer shift is against InSb, from the density at the nucleus by a straight line that is fitted to the measured shifts of 16 sites. In our tests that line put InSb itself at +0.47 mm/s, and not at zero. How well it ranks similar crystals hasn't been tested.", "Spin–orbit coupling is left out, which can move the gradients at and beside Sb. In our tests it moved some heavy elements' by next to nothing, and Bi's in Bi₂Se₃ by over half.", "Where the asymmetry is near 1, the signs and Vzz's axis say little."], "caution": "The crystal's structure or ground state is in some doubt; see the notes after the results.", "values": {"sites": {"Sb": {"isomer_shift_mm_per_s": -5.51, "quadrupole_coupling_mm_per_s": -1.61, "Vzz_1e21_V_per_m2": 3.67, "asymmetry": 0.89, "Vzz_axis": "towards a neighbouring Se"}}}, "structure": {"cell": {"a": 12.53, "b": 3.935, "c": 10.795, "beta": 131.21}, "sites": [["Ag", "4i", 0.1076, 0, 0.7315], ["Ag", "4i", 0.3539, 0, 0.6036], ["Sb", "2a", 0, 0, 0], ["Se", "4i", 0.2804, 0, 0.3192], ["Se", "4i", 0.4103, 0, 0.0997]], "relaxed_in": "r²SCAN+rVV10", "starting_structure": "a calculated one from the Alexandria database"}, "ground_state": {"method": "r²SCAN+rVV10", "program": "dft", "energy_above_hull_meV_per_atom": 69, "magnetic_order": "none"}, "notes_on_the_results": {"notes": ["By Löwdin's projections, Sb's valence shell holds 1.84 s and 2.49 p electrons, of which the p orbital along the axis of Vzz holds 0.83 electrons, and the two across it 0.83 each on average. These counts move charge from anions to cations, so they compare only between sites with like neighbours, and to about 0.03 electron. In our tests an imbalance of under 0.2 electron followed the gradient poorly. In a few test crystals an s electron was worth about −19 mm/s of shift, and a p electron +1.", "The remaining notes are on the crystal's structure and ground state.", "The crystal's relaxation moved far from the starting structure."]}, "run_times": {"this_property": ["r²SCAN+rVV10 single point with electric field gradients, 2 runs (9 atoms): 26 s (960 k-points) and 51 s (2,112 k-points) on 16 vCPUs (Intel Xeon).", "r²SCAN+rVV10 single point (9 atoms, 480 k-points): 12 s on 16 vCPUs (AMD EPYC).", "Together these used 24 vCPU-minutes."]}}